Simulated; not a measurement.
{"formula": "GaCr2Se4", "space_group": "Fd-3m", "property": "plasma frequency and Fermi velocity", "method": {"name": "r²SCAN", "program": "The DFT code and BoltzTraP2 26.3.1", "known_error": "In our tests on 28 metals, its plasma frequencies missed the measured ones by 13% in the median and were mostly too high, most of all in the magnets Fe and FeSn, at 1.7 and 2.6 times the measured."}, "notes": ["BoltzTraP2 interpolated the bands from 35 irreducible k-points. The sums over the Fermi surface are at 300 K, without spin–orbit coupling. The plasma frequency is Drude's, unscreened. All electrons are taken to have one mean free path λ, which isn't calculated. Correlations that make electrons heavier are left out.", "These are the figures of the magnetic order that is given, and can change much with that order.", "The remaining notes are on the crystal's structure and ground state.", "Without a U, r²SCAN can turn an insulating sulfide or selenide with moments into a metal, as r²SCAN did GaV₄S₈ in our tests, though most such metals had no gap in HSE06 either.", "r²SCAN can give a metal moments that are too large, or that the real one lacks, and can choose the wrong order."], "structure": {"origin_choice": 2, "cell": {"a": 10.647}, "sites": [["Ga", "8a", 0.125, 0.125, 0.125], ["Cr", "16d", 0.5, 0.5, 0.5], ["Se", "32e", 0.2591, 0.2591, 0.2591]], "relaxed_in": "r²SCAN", "starting_structure": "a calculated one from the Alexandria database"}, "values": {"plasma_frequency_eV": 2.31, "rms_fermi_velocity_1e5_m_per_s": 3.99, "resistivity_times_mean_free_path_1e-16_ohm_m2": 39.3, "spin_polarisation_of_current_percent": 28}, "ground_state": {"method": "r²SCAN", "program": "dft", "energy_above_hull_meV_per_atom": 26, "magnetic_order": "ferromagnetic"}, "notes_on_the_results": {"notes": ["The mean plasma frequency is 1.85 eV for the majority spin and 1.38 eV for the minority spin, which add in squares. In these sums the two spins have 0.23 and 0.04 states per eV and atom, with root-mean-square velocities of 3.46 and 6.18 × 10⁵ m/s. With one relaxation time, the current's spin polarisation is 28%, in favour of the majority spin."]}, "run_times": {"this_property": ["r²SCAN single point with band energies, 3 runs (14 atoms, 7×7×7 k-mesh, spin-polarised): from 16 s (bands at 16 k-points) to 47 s (bands at 320 k-points) on 16 vCPUs (AMD EPYC), summing to 81 s.", "BoltzTraP2, band interpolation and Boltzmann transport, 2 runs (14 atoms, 8 bands): 5 s (16 irreducible k-points) and 5 s (35 irreducible k-points) on 4 vCPUs (AMD EPYC).", "Together these used 22 vCPU-minutes."]}}